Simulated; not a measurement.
{"formula": "Pr3Tl", "space_group": "Pm-3m", "property": "orbital make-up of the electronic states", "method": {"name": "r²SCAN, with Löwdin's projections of the states", "program": "our DFT code", "known_error": "In our tests on 61 crystals, our DFT code and VASP agreed within 0.05 eV on a centre and 1 point on a share nine times in ten, but another choice of orbitals often changes a share by 10 to 60% of itself, and typically moves a centre by 0.1 eV, or by 0.3 for an early metal's d and 0.7 for a metal's p."}, "notes": ["Our DFT code projects the states on free atoms' orbitals, made orthogonal by Löwdin's method, and our own script averages over energy, so counts and shares are approximate.", "A shell's centre is the mean energy of the middle 80% of its filled states, over all its element's atoms, and its marks are the means around their 10% and 90% points. Its count includes its share of the bonds, so a formally empty shell has one too.", "Energies are from the Fermi level, and states are counted down to −17 eV. A shell may have gaps between its marks, so its centre is a mean and needn't be a level. Weight in a distant band can pull a mark far out, and the centre too.", "Densities of states are of both spins, and are converged to about 5%, except beside narrow peaks and in dips. Those at the Fermi level are averaged over about 0.1 eV, so beside a steep edge they take in its tail.", "The rest of the states lies in shells that aren't named, such as most elements' outer s, or in no orbital, as between the atoms. Most metals' empty p shells aren't projected on, so their neighbours' counts and shares take in part of that weight.", "The d shell of Pr is wide enough to take in part of the neighbours' states, so its weight in the filled states and at the Fermi level can be too high.", "These states are calculated without spin–orbit coupling, which would split Tl 6p.", "The remaining notes are on the crystal's structure and ground state.", "Pr is calculated as trivalent, with its 4f electrons held in the core, so their moment and levels are left out. Its PAW file is pslibrary's, regenerated with an added f projector that was set by agreement with VASP.", "The ground state's values with spin–orbit coupling are our DFT code's without it, plus the changes that VASP finds in r²SCAN, since our DFT code can't add it with our PAW files that hold 4f electrons in the core."], "caution": "The crystal's structure or ground state is in some doubt; see the notes after the results.", "values": {"filled_shells": {"Pr 5d": {"electrons_per_atom": 2.2, "centre_eV": -1.06, "lower_mark_eV": -3.3, "upper_mark_eV": -0.2}, "Tl 6s": {"electrons_per_atom": 1.3, "centre_eV": -6.5, "lower_mark_eV": -6.8, "upper_mark_eV": -6.0}, "Tl 6p": {"electrons_per_atom": 2.3, "centre_eV": -1.31, "lower_mark_eV": -2.3, "upper_mark_eV": -0.4}}, "states_at_the_fermi_level_per_eV_per_atom": 1.01, "mean_states_per_eV_per_atom_in_ranges_from_the_fermi_level": {"−1.5 to 0 eV": 1.15, "−0.3 to 0 eV": 1.06, "0 to 0.3 eV": 1.02, "0 to 1.5 eV": 1.13}, "shares_at_the_fermi_level_percent": {"Pr 5d": 82, "Tl 6p": 12, "the rest": 6}, "states_at_the_fermi_level_per_eV_per_atom_of_its_element": {"Pr 5d": 1.11, "Tl 6s": 0.005, "Tl 6p": 0.47}}, "structure": {"cell": {"a": 5.028}, "sites": [["Pr", "3c", 0, 0.5, 0.5], ["Tl", "1a", 0, 0, 0]], "relaxed_in": "r²SCAN", "starting_structure": "a measured one from the Crystallography Open Database"}, "ground_state": {"method": "r²SCAN", "program": "our DFT code", "energy_above_hull_meV_per_atom": 7, "magnetic_order_without_4f_moments": "ferromagnetic", "kind_of_order_is_decided_in_this_method": false}, "notes_on_the_results": {"notes": ["Within 1.5 eV of the Fermi level the density of states, per eV and atom and averaged over about 0.1 eV, is highest (1.43) at +1.40 eV. Within 1.5 eV of the Fermi level it is lowest (0.74) at +0.65 eV.", "The remaining notes are on the crystal's structure and ground state.", "Its volume ends 6% larger than in the measured structure from which it began, which is beyond the usual error.", "Only estimates put some other structures of this formula higher, so one may still be lower. They rest partly on a stored DFT result in VASP's r²SCAN, shifted by a fit to the scale of our DFT code's r²SCAN, and partly on a structure that a learned potential relaxed, and DFT didn't.", "The magnetic order is undecided, since the lowest states are too close to rank with confidence. DFT often gives a metal weak moments, outside its 4f shells, that the real one lacks, so this one's may not be real."]}, "run_times": {"this_property": ["Our DFT code, r²SCAN single point with density of states, 3 runs (4 atoms, 13×13×13 k-mesh for the density of states, spin-polarised): from 34 s to 59 s (both of those: 7×7×7 k-mesh) on 4 vCPUs (AMD EPYC), summing to 2.2 min."]}}